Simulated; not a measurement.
{"material": "amorphous SiO₂/largely crystalline HfO₂ with an oxide layer of 75% Ca and 25% W", "family": "dipole layers between amorphous silica and largely crystalline hafnia", "design": {"dopant": "W", "codopant": "Ca", "share": 75}, "added_cations_1e14_per_cm2": {"Ca": 5.44, "W": 1.81}, "method": "Learned potentials made this structure. NEP89 quenched the two films, and PET-MAD relaxed them, and then, with every mass set to 25 u, melted the middle of the stack at 5000 K, held it at 3200 K for 4.5 ps, cooled it to 1400 K in 9 ps and then to 100 K, and relaxed it. r²SCAN at 500 eV (PAW, Γ point, dipole correction) then relaxed it for up to 12 steps, towards 0.12 eV/Å. Atoms tagged 0 stayed where the potentials put them, and those tagged 2 moved as one body. The undoped stacks' and crystalline oxides' values were calculated beforehand in the DFT code, with the same PAW files. A threshold shift is the vacuum step of a blank, which is the same stack with a layer of HfO₂, less this stack's.", "check_against_measurements": "This method missed its check: for six elements, differences between mean shifts were 0.32 V off, where 0.25 was allowed and predicting no change gives 0.44. That supports a large change's direction, and not its size. The other quantities are unchecked. No measured shift was compared for Ca. No measured shift was compared for W.", "limits": "There is no silicon channel, gate metal or fixed charge, and the layer was put at the interface by hand. The potentials have no explicit long-range electrostatics. PET-MAD's energies favour large dipoles more than r²SCAN's do, so it probably exaggerates differences between layers. The slab's free faces can set its gap. The melt's height is fixed by an assumed volume for each oxide, which the added thickness mostly repeats.", "note": "This is one small glass. Its step scatters from glass to glass by 0.6 to 1.2 V, depending on the layer, so only the mean of many is a prediction. A state's shares are as the DFT code divides it among the atoms, and another division would give other shares.", "zero_of_the_shifts": "The blank only adds HfO₂ to HfO₂, which should shift nothing, yet its vacuum step lies 0.26 ± 0.05 V from that of the stack with no layer, for an unknown cause. So the zero of these shifts is unsure by about that much, and those from the blank were mostly more negative than the measured ones.", "threshold_shift_of_all_cells_V": {"mean": -0.67, "standard_error": 0.084, "cells": 128, "mean_from_the_stack_with_no_layer": -0.406}, "r2SCAN": {"vacuum_step_hafnia_less_silica_eV": -1.313, "slab_gap_eV": 3.025, "highest_filled_state_shares": {"O": 0.93, "Si": 0.03, "Hf": 0.01, "Ca": 0.02, "W": 0.01}, "lowest_empty_state_shares": {"O": 0.39, "Si": 0.01, "Hf": 0.06, "Ca": 0.01, "W": 0.52}, "threshold_shift_V": 0.429, "largest_force_left_eV_per_angstrom": 0.101, "dopants": {"Ca": {"effective_coordination_number": 4.49, "oxygen_bond_angstrom": 2.341, "share_of_its_oxygens_on_Si": 0.41, "share_of_its_oxygens_on_Hf": 0.55}, "W": {"effective_coordination_number": 4.41, "oxygen_bond_angstrom": 1.832, "share_of_its_oxygens_on_Si": 0.3, "share_of_its_oxygens_on_Hf": 0.6}}, "Si_O_Si_bridges": 43, "oxygens_on_one_Si": 10, "O_O_bonds": 0}, "structure_from_the_learned_potentials": {"cell_angstrom": [10.5, 10.5, 29.0], "elements": "O Si O O O O Si O O O Si O O Si O O Si Si Si O O Si O O O Si Si O Si O O O Si O O Si Si O O Si O Si O Si O O O O Si Si O O Si O O Si O O Si O O O O O O O Si O O O Si O O O Hf O O O O O Hf O O Hf O O Hf O O O Hf O O O Hf O O O Hf O Hf O O O O O O O O O O O Hf O O Hf Hf Hf O O Hf O O Hf Hf Hf Hf Hf Hf Hf O O O Hf Hf Hf O O O O O O Hf O O Ca Ca Ca O O O O Ca O W O O Ca W O O O O Ca", "tags": "01001000101100110111010010110011010010011000100000010010000101110110111111221222111211221221211221211122211212222211212222212122211111112111121211111111111111111111", "positions_angstrom": [[7.891, 5.193, 6.315], [9.232, 1.863, 10.582], [6.822, 0.282, 8.044], [1.609, 0.13, 7.995], [2.039, 1.305, 10.223], [0.536, 1.276, 5.873], [8.693, 3.921, 6.979], [8.406, 7.182, 8.016], [3.463, 9.724, 11.798], [0.491, 7.145, 7.908], [9.707, 4.55, 9.87], [7.808, 1.695, 9.856], [2.058, 3.404, 5.365], [9.74, 7.282, 8.955], [9.578, 6.125, 10.098], [6.692, 8.559, 9.958], [4.563, 2.6, 8.253], [3.38, 8.195, 11.331], [1.793, 4.773, 10.926], [7.13, 6.668, 11.722], [5.439, 8.671, 7.748], [0.797, 6.986, 12.819], [3.94, 5.146, 5.226], [1.858, 6.798, 5.635], [2.96, 5.572, 10.166], [4.308, 0.776, 5.925], [5.37, 3.522, 15.073], [10.024, 7.935, 12.781], [6.03, 9.64, 8.898], [7.02, 7.79, 5.842], [5.924, 10.085, 12.78], [4.216, 1.56, 11.925], [7.302, 1.797, 8.311], [9.903, 8.658, 9.724], [4.41, 7.724, 5.48], [0.564, 7.515, 6.312], [6.089, 7.211, 10.661], [9.622, 7.086, 5.684], [4.414, 2.258, 5.176], [3.173, 2.261, 10.94], [9.681, 0.986, 11.836], [1.221, 1.483, 8.797], [6.127, 2.892, 8.351], [3.434, 6.524, 5.962], [3.306, 8.024, 9.711], [3.928, 3.719, 7.299], [5.436, 10.142, 5.567], [4.317, 1.161, 7.516], [8.194, 6.815, 6.436], [3.628, 3.622, 5.71], [8.135, 2.38, 7.027], [0.891, 5.523, 12.058], [0.884, 2.815, 6.294], [3.536, 6.479, 7.572], [10.194, 1.529, 9.286], [1.424, 10.497, 6.373], [8.848, 4.271, 8.54], [2.868, 0.084, 5.637], [5.616, 8.594, 6.131], [9.296, 3.462, 11.022], [0.703, 9.109, 6.054], [5.823, 3.591, 13.568], [0.805, 4.29, 9.74], [5.2, 0.008, 10.041], [10.112, 3.799, 6.206], [3.946, 2.881, 9.69], [3.78, 6.549, 9.146], [1.507, 2.741, 7.81], [5.359, 6.31, 9.508], [4.782, 7.477, 11.736], [4.879, 0.084, 11.674], [1.971, 7.81, 12.012], [2.982, 3.598, 20.016], [6.625, 6.108, 20.237], [10.093, 0.676, 22.295], [8.345, 10.06, 22.008], [8.69, 8.923, 18.515], [6.593, 9.738, 23.819], [8.344, 7.336, 21.816], [8.341, 2.086, 21.808], [3.136, 4.89, 18.324], [7.962, 6.356, 17.757], [3.514, 0.327, 16.633], [4.842, 8.59, 23.397], [10.196, 1.036, 20.134], [1.395, 1.083, 18.067], [1.342, 8.592, 23.4], [1.342, 4.813, 22.01], [1.118, 3.976, 14.885], [4.842, 10.06, 22.005], [8.342, 3.337, 23.394], [6.51, 7.622, 14.865], [8.343, 4.811, 22.008], [2.953, 1.007, 20.124], [10.014, 10.442, 18.433], [3.094, 2.045, 23.764], [3.097, 7.296, 23.773], [10.063, 6.598, 20.069], [6.592, 5.925, 22.299], [3.522, 5.422, 13.394], [6.301, 6.64, 16.655], [2.34, 3.434, 11.697], [4.84, 4.812, 22.009], [6.589, 7.297, 23.767], [6.592, 2.045, 23.762], [3.159, 6.165, 20.16], [1.577, 3.534, 17.711], [4.839, 7.337, 21.813], [3.108, 5.717, 16.292], [4.84, 2.086, 21.808], [10.089, 2.044, 23.767], [1.342, 10.061, 22.007], [3.092, 0.676, 22.293], [1.339, 7.339, 21.818], [3.374, 8.568, 19.458], [8.386, 2.622, 19.715], [8.344, 8.589, 23.399], [6.687, 9.897, 18.316], [3.091, 9.738, 23.82], [1.339, 2.088, 21.81], [4.841, 3.337, 23.394], [10.094, 9.736, 23.823], [10.09, 7.294, 23.776], [1.317, 2.501, 19.627], [10.092, 5.927, 22.302], [3.001, 10.279, 18.498], [1.341, 3.339, 23.396], [6.594, 0.674, 22.292], [3.091, 5.927, 22.301], [2.402, 2.05, 16.277], [10.126, 3.659, 19.694], [3.704, 3.329, 15.216], [7.984, 0.87, 18.905], [8.191, 7.254, 19.611], [4.965, 7.316, 19.679], [4.69, 2.404, 19.6], [6.592, 4.485, 23.822], [6.517, 3.098, 19.908], [6.549, 8.634, 19.907], [5.581, 8.447, 17.392], [4.213, 3.178, 17.868], [10.092, 4.484, 23.824], [1.484, 7.407, 19.655], [3.09, 4.485, 23.824], [5.778, 5.008, 15.682], [10.125, 4.899, 17.781], [0.434, 9.64, 11.256], [5.343, 9.766, 15.21], [1.454, 6.149, 18.198], [9.517, 0.77, 16.711], [4.885, 6.027, 18.149], [1.064, 9.129, 18.664], [5.784, 5.758, 13.35], [1.393, 1.327, 14.883], [8.002, 1.826, 16.309], [6.21, 2.412, 15.958], [8.633, 2.358, 14.784], [0.073, 2.382, 13.565], [2.438, 5.187, 14.76], [1.294, 6.648, 14.348], [7.07, 0.113, 16.383], [5.102, 0.5, 18.905], [8.433, 3.124, 17.565], [7.766, 8.449, 12.985]]}, "structure_after_r2SCAN": {"cell_angstrom": [10.5, 10.5, 29.0], "elements": "O Si O O O O Si O O O Si O O Si O O Si Si Si O O Si O O O Si Si O Si O O O Si O O Si Si O O Si O Si O Si O O O O Si Si O O Si O O Si O O Si O O O O O O O Si O O O Si O O O Hf O O O O O Hf O O Hf O O Hf O O O Hf O O O Hf O O O Hf O Hf O O O O O O O O O O O Hf O O Hf Hf Hf O O Hf O O Hf Hf Hf Hf Hf Hf Hf O O O Hf Hf Hf O O O O O O Hf O O Ca Ca Ca O O O O Ca O W O O Ca W O O O O Ca", "tags": "01001000101100110111010010110011010010011000100000010010000101110110111111221222111211221221211221211122211212222211212222212122211111112111121211111111111111111111", "positions_angstrom": [[7.891, 5.193, 6.315], [9.239, 1.84, 10.552], [6.822, 0.282, 8.044], [1.609, 0.13, 7.995], [2.023, 1.279, 10.233], [0.536, 1.276, 5.873], [8.693, 3.921, 6.979], [8.406, 7.182, 8.016], [3.555, 9.688, 11.824], [0.491, 7.145, 7.908], [9.742, 4.539, 9.848], [7.802, 1.704, 9.855], [2.058, 3.404, 5.365], [9.74, 7.282, 8.955], [9.624, 6.111, 10.082], [6.757, 8.593, 9.921], [4.563, 2.6, 8.253], [3.492, 8.176, 11.31], [1.835, 4.769, 10.869], [7.279, 6.639, 11.537], [5.439, 8.671, 7.748], [0.902, 6.971, 12.778], [3.94, 5.146, 5.226], [1.858, 6.798, 5.635], [3.018, 5.549, 10.124], [4.308, 0.776, 5.925], [5.604, 3.489, 14.775], [10.147, 7.937, 12.744], [6.03, 9.64, 8.898], [7.02, 7.79, 5.842], [6.039, 10.13, 12.667], [4.216, 1.547, 11.917], [7.302, 1.797, 8.311], [9.894, 8.65, 9.744], [4.41, 7.724, 5.48], [0.564, 7.515, 6.312], [6.19, 7.202, 10.549], [9.622, 7.086, 5.684], [4.414, 2.258, 5.176], [3.169, 2.233, 10.933], [9.718, 0.933, 11.766], [1.221, 1.483, 8.797], [6.127, 2.892, 8.351], [3.434, 6.524, 5.962], [3.385, 8.024, 9.693], [3.928, 3.719, 7.299], [5.436, 10.142, 5.567], [4.317, 1.161, 7.516], [8.194, 6.815, 6.436], [3.628, 3.622, 5.71], [8.135, 2.38, 7.027], [0.935, 5.512, 12.003], [0.884, 2.815, 6.294], [3.536, 6.479, 7.572], [10.186, 1.546, 9.24], [1.424, 10.497, 6.373], [8.848, 4.271, 8.54], [2.868, 0.084, 5.637], [5.616, 8.594, 6.131], [9.361, 3.438, 11.006], [0.703, 9.109, 6.054], [6.014, 3.538, 13.258], [0.84, 4.289, 9.691], [5.177, 0.01, 10.003], [10.112, 3.799, 6.206], [3.927, 2.86, 9.683], [3.831, 6.545, 9.126], [1.507, 2.741, 7.81], [5.421, 6.306, 9.425], [4.921, 7.481, 11.657], [4.923, 0.101, 11.636], [2.076, 7.768, 11.951], [3.212, 3.732, 19.643], [6.859, 6.266, 19.82], [10.318, 0.852, 21.873], [8.571, 10.236, 21.586], [8.93, 9.049, 18.136], [6.819, 9.914, 23.398], [8.569, 7.512, 21.394], [8.566, 2.263, 21.387], [3.361, 5.004, 17.978], [8.231, 6.448, 17.372], [3.705, 0.405, 16.224], [5.068, 8.767, 22.975], [10.386, 1.184, 19.694], [1.605, 1.211, 17.645], [1.567, 8.768, 22.979], [1.567, 4.99, 21.589], [1.355, 3.935, 14.712], [5.067, 10.237, 21.583], [8.567, 3.514, 22.973], [6.642, 7.616, 14.565], [8.568, 4.988, 21.586], [3.17, 1.146, 19.707], [10.25, 10.556, 17.993], [3.319, 2.221, 23.342], [3.322, 7.473, 23.351], [10.307, 6.733, 19.667], [6.818, 6.101, 21.877], [3.655, 5.458, 13.067], [6.527, 6.631, 16.33], [2.324, 3.414, 11.666], [5.065, 4.989, 21.587], [6.814, 7.473, 23.346], [6.817, 2.222, 23.34], [3.388, 6.318, 19.749], [1.802, 3.664, 17.357], [5.064, 7.514, 21.391], [3.465, 5.81, 15.933], [5.065, 2.263, 21.386], [10.314, 2.22, 23.345], [1.567, 10.238, 21.586], [3.317, 0.852, 21.871], [1.564, 7.516, 21.396], [3.591, 8.696, 19.041], [8.63, 2.74, 19.27], [8.569, 8.766, 22.977], [6.92, 9.992, 17.941], [3.316, 9.914, 23.399], [1.564, 2.265, 21.389], [5.066, 3.514, 22.972], [10.319, 9.913, 23.402], [10.315, 7.471, 23.355], [1.538, 2.648, 19.217], [10.317, 6.104, 21.88], [3.217, 10.403, 18.098], [1.566, 3.516, 22.975], [6.819, 0.851, 21.871], [3.316, 6.104, 21.879], [2.536, 2.109, 15.86], [10.341, 3.803, 19.268], [3.913, 3.39, 14.869], [8.217, 1.014, 18.375], [8.442, 7.385, 19.212], [5.209, 7.474, 19.247], [4.914, 2.511, 19.183], [6.817, 4.662, 23.4], [6.753, 3.179, 19.472], [6.804, 8.79, 19.559], [5.808, 8.457, 17.133], [4.414, 3.283, 17.475], [10.317, 4.661, 23.402], [1.723, 7.54, 19.234], [3.316, 4.662, 23.402], [6.074, 4.956, 15.377], [10.368, 5.03, 17.321], [0.53, 9.626, 11.23], [5.472, 9.773, 14.946], [1.701, 6.288, 17.774], [9.762, 0.817, 16.238], [5.139, 6.07, 17.81], [1.293, 9.264, 18.264], [5.969, 5.715, 13.111], [1.601, 1.321, 14.455], [8.209, 1.852, 15.95], [6.37, 2.35, 15.671], [8.752, 2.434, 14.412], [0.236, 2.485, 13.269], [2.696, 5.144, 14.507], [1.455, 6.594, 14.264], [7.317, 0.091, 15.988], [5.325, 0.605, 18.491], [8.682, 3.222, 17.119], [7.904, 8.49, 12.761]]}, "run_times": ["melt and quench of 2 cells with the learned potential PET-MAD, 64 runs (164 atoms): 2,000 to 4,723 s each on 4 vCPUs (AMD EPYC, Intel Xeon).", "r²SCAN relaxation, 128 runs (164 atoms): 108 to 701 s each on 16 vCPUs (AMD EPYC, Intel Xeon).", "HSE06 single point, 4 runs (164 atoms): 412 to 460 s each on 16 vCPUs (AMD EPYC)."]}